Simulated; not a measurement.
{"formula": "La4Pd5Cu2", "space_group": "P2/m", "property": "orbital make-up of the electronic states", "method": {"name": "r²SCAN, with Löwdin's projections of the states", "program": "our DFT code", "known_error": "In our tests on 61 crystals, our DFT code and VASP agreed within 0.05 eV on a centre and 1 point on a share nine times in ten, but another choice of orbitals often changes a share by 10 to 60% of itself, and typically moves a centre by 0.1 eV, or by 0.3 for an early metal's d and 0.7 for a metal's p."}, "notes": ["Our DFT code projects the states on free atoms' orbitals, made orthogonal by Löwdin's method, and our own script averages over energy, so counts and shares are approximate.", "A shell's centre is the mean energy of the middle 80% of its filled states, over all its element's atoms, and its marks are the means around their 10% and 90% points. Its count includes its share of the bonds, so a formally empty shell has one too.", "Energies are from the Fermi level, and states are counted down to −12 eV, or −17 for La 5d. A shell may have gaps between its marks, so its centre is a mean and needn't be a level. Weight in a distant band can pull a mark far out, and the centre too.", "Densities of states are of both spins, and are converged to about 5%, except beside narrow peaks and in dips. Those at the Fermi level are averaged over about 0.1 eV, so beside a steep edge they take in its tail.", "The rest of the states lies in shells that aren't named, such as most elements' outer s, or in no orbital, as between the atoms. Most metals' empty p shells aren't projected on, so their neighbours' counts and shares take in part of that weight.", "The d shell of La is wide enough to take in part of the neighbours' states, so its weight in the filled states and at the Fermi level can be too high.", "The f shell of La is empty in the free atom, so its count is mixed in from other states, and its weight in the filled states and at the Fermi level depends much on the projection."], "values": {"filled_shells": {"La 5d": {"electrons_per_atom": 2.1, "centre_eV": -2.42, "lower_mark_eV": -4.3, "upper_mark_eV": -0.3}, "La 4f": {"electrons_per_atom": 0.2, "centre_eV": -2.36, "lower_mark_eV": -3.8, "upper_mark_eV": -0.3}, "Pd 4d": {"electrons_per_atom": 9.3, "centre_eV": -3.13, "lower_mark_eV": -4.1, "upper_mark_eV": -2.0}, "Cu 3d": {"electrons_per_atom": 9.7, "centre_eV": -2.96, "lower_mark_eV": -3.8, "upper_mark_eV": -2.0}}, "states_at_the_fermi_level_per_eV_per_atom": 0.5, "mean_states_per_eV_per_atom_in_ranges_from_the_fermi_level": {"−1.5 to 0 eV": 0.45, "−0.3 to 0 eV": 0.53, "0 to 0.3 eV": 0.38, "0 to 1.5 eV": 0.66}, "shares_at_the_fermi_level_percent": {"La 5d": 53, "Pd 4d": 12, "La 4f": 4, "Cu 3d": 3, "the rest": 28}, "states_at_the_fermi_level_per_eV_per_atom_of_its_element": {"La 5d": 0.72, "La 4f": 0.061, "Pd 4d": 0.13, "Cu 3d": 0.088}}, "structure": {"cell": {"a": 7.229, "b": 4.025, "c": 8.387, "beta": 90.58}, "sites": [["La", "2m", 0.238, 0, 0.6236], ["La", "2m", 0.2624, 0, 0.1229], ["Pd", "1b", 0, 0.5, 0], ["Pd", "2n", 0.0613, 0.5, 0.337], ["Pd", "2n", 0.365, 0.5, 0.8687], ["Cu", "2n", 0.4179, 0.5, 0.3753]], "relaxed_in": "r²SCAN", "starting_structure": "a calculated one from the Alexandria database"}, "ground_state": {"method": "r²SCAN", "program": "our DFT code", "energy_above_hull_meV_per_atom": 20, "magnetic_order": "none"}, "notes_on_the_results": {"notes": ["Within 1.5 eV of the Fermi level the density of states, per eV and atom and averaged over about 0.1 eV, is highest (1.21) at the upper end of that range. Within 1.5 eV of the Fermi level it is lowest (0.20) at −1.15 eV."]}, "run_times": {"this_property": ["Our DFT code, r²SCAN single point with density of states (11 atoms, 225 k-points, 1,152-point k-mesh for the density of states): 60 s on 16 vCPUs (AMD EPYC)."]}}